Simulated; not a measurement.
{"formula": "BaLaNi10", "space_group": "Pmmm", "property": "plasma frequency and Fermi velocity", "method": {"name": "r²SCAN", "program": "The DFT code and BoltzTraP2 26.3.1", "known_error": "In our tests on 28 metals, its plasma frequencies missed the measured ones by 13% in the median and were mostly too high, most of all in the magnets Fe and FeSn, at 1.7 and 2.6 times the measured."}, "notes": ["BoltzTraP2 interpolated the bands from 9768 irreducible k-points. The sums over the Fermi surface are at 300 K, without spin–orbit coupling. The plasma frequency is Drude's, unscreened. All electrons are taken to have one mean free path λ, which isn't calculated. Correlations that make electrons heavier are left out.", "These are the figures of the magnetic order that is given, and can change much with that order.", "The remaining notes are on the crystal's structure and ground state.", "r²SCAN can give a metal moments that are too large, or that the real one lacks, and can choose the wrong order."], "structure": {"cell": {"a": 3.915, "b": 5.047, "c": 8.752}, "sites": [["Ba", "1a", 0, 0, 0], ["La", "1g", 0, 0.5, 0.5], ["Ni", "1d", 0.5, 0, 0.5], ["Ni", "1f", 0.5, 0.5, 0], ["Ni", "2q", 0, 0, 0.3394], ["Ni", "2r", 0, 0.5, 0.1743], ["Ni", "4v", 0.5, 0.2545, 0.2581]], "relaxed_in": "r²SCAN", "starting_structure": "a calculated one from the Alexandria database"}, "values": {"plasma_frequency_eV": 3.65, "rms_fermi_velocity_1e5_m_per_s": 3.27, "resistivity_times_mean_free_path_1e-16_ohm_m2": 14.1, "lowest_plasma_frequency_eV": 3.39, "highest_plasma_frequency_eV": 4.1, "resistivity_times_mean_free_path_along_best_axis_1e-16_ohm_m2": 11.0, "resistivity_times_mean_free_path_along_worst_axis_1e-16_ohm_m2": 16.6, "spin_polarisation_of_current_percent": 10}, "ground_state": {"method": "r²SCAN", "program": "dft", "energy_above_hull_meV_per_atom": 65, "magnetic_order": "ferromagnetic"}, "notes_on_the_results": {"notes": ["The plasma frequency is 4.10 eV along a, 3.43 along b and 3.39 along c, with a root mean square of 3.65.", "The resistivity times λ is 11.0 × 10⁻¹⁶ Ω m² along a, 16.0 along b and 16.6 along c, with a harmonic mean of 14.1.", "The mean plasma frequency is 2.71 eV for the majority spin and 2.45 eV for the minority spin, which add in squares. In these sums the two spins have 0.13 and 0.56 states per eV and atom, with root-mean-square velocities of 5.65 and 2.43 × 10⁵ m/s. With one relaxation time, the current's spin polarisation is 10%, in favour of the majority spin."]}, "run_times": {"this_property": ["r²SCAN single point with band energies, 50 runs (12 atoms, 504 k-points, spin-polarised): from 21 s (bands at 90 k-points) to 56 s (bands at 320 k-points) on 16 vCPUs, summing to 32 min.", "BoltzTraP2, band interpolation and Boltzmann transport, 4 runs (12 atoms): from 10 s (22 bands, 90 irreducible k-points) to 23 s (23 bands, 1,380 irreducible k-points) on 4 vCPUs (AMD EPYC), summing to 55 s.", "BoltzTraP2, band interpolation and Boltzmann transport, 2 runs (12 atoms): 54 s (22 bands, 3,640 irreducible k-points) and 5.5 min (23 bands, 9,768 irreducible k-points) on 32 vCPUs (Intel Xeon).", "Together these used 12 vCPU-hours."]}}